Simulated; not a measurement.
{"formula": "Tl2Cu3Br8", "space_group": "C2/m", "property": "electric field gradients and quadrupole couplings", "method": {"name": "r²SCAN+U+rVV10 (U = 3 eV on Cu)", "program": "dft", "known_error": "In our tests on 74 crystals, none a known magnet or with a U, 83 quadrupole couplings lay typically 10% from the measured ones, but small ones can be far off, and in four salts with nearly degenerate d orbitals Fe's Mössbauer splittings were mostly 1.6 to 3 times too large."}, "notes": ["The gradients are for atoms at rest. Vzz is the tensor's principal value of largest size. A coupling is the size of eQVzz/h, for the isotope's tabulated quadrupole moment Q (Stone, IAEA, INDC(NDS)-0833, 2021). A site's number counts its element's sites in the structure's order.", "Spin–orbit coupling is left out, which can move the gradients at and beside Tl. In our tests it moved some heavy elements' by next to nothing, and Bi's in Bi₂Se₃ by over half.", "We haven't compared a gradient at Tl with measurement, so the known error doesn't cover it."], "caution": "Some of these results are doubtful; see the notes after them.", "structure": {"cell": {"a": 13.786, "b": 8.187, "c": 6.423, "beta": 105.51}, "sites": [["Tl", "4i", 0.2475, 0, 0.5252], ["Cu", "2a", 0, 0, 0], ["Cu", "4h", 0, 0.3336, 0.5], ["Br", "4i", 0.1334, 0, 0.8185], ["Br", "4i", 0.3734, 0, 0.2365], ["Br", "8j", 0.1006, 0.2382, 0.2631]], "relaxed_in": "r²SCAN+U+rVV10 (U = 3 eV on Cu)", "starting_structure": "a calculated one from the Alexandria database"}, "values": {"sites": {"Tl": {"Vzz_1e21_V_per_m2": -16.8, "asymmetry": 0.17}, "Cu1": {"Vzz_1e21_V_per_m2": 0.85, "asymmetry": 0.4, "Vzz_axis": "along a", "isotope": "63Cu", "quadrupole_coupling_size_MHz": 4.51, "highest_NQR_line_MHz": 2.31}, "Cu2": {"Vzz_1e21_V_per_m2": 1.48, "asymmetry": 0.38, "Vzz_axis": "along b (towards a neighbouring Cu)", "isotope": "63Cu", "quadrupole_coupling_size_MHz": 7.85, "highest_NQR_line_MHz": 4.02}, "Br1": {"Vzz_1e21_V_per_m2": 48.7, "asymmetry": 0.03, "isotope": "79Br", "quadrupole_coupling_size_MHz": 364, "highest_NQR_line_MHz": 182}, "Br2": {"Vzz_1e21_V_per_m2": 17.2, "asymmetry": 0.87, "isotope": "79Br", "quadrupole_coupling_size_MHz": 128, "highest_NQR_line_MHz": 71.7}, "Br3": {"Vzz_1e21_V_per_m2": -15.4, "asymmetry": 0.68, "isotope": "79Br", "quadrupole_coupling_size_MHz": 115, "highest_NQR_line_MHz": 61.9}}}, "ground_state": {"method": "r²SCAN+U+rVV10", "program": "dft", "energy_above_hull_meV_per_atom": 92, "magnetic_order": "none"}, "notes_on_the_results": {"notes": ["By Löwdin's projections, Cu1's d orbitals hold 9.76 electrons, and dxy + dx²−y² − (dxz + dyz)/2 − dz² is +0.09, with z along the axis of Vzz; Cu2's d orbitals hold 9.86 electrons, and dxy + dx²−y² − (dxz + dyz)/2 − dz² is −0.04, with z along the axis of Vzz. These counts move charge from anions to cations, so they compare only between sites with like neighbours, and to about 0.03 electron. A positive imbalance makes Vzz more positive, but uneven p orbitals, which aren't counted, often outweigh it.", "At Tl, Br1, Br2 and Br3, a coarser mesh of k-points may change the gradient by up to a quarter, or by 0.04 × 10²¹ V/m² where it is small.", "Where the asymmetry is near 1, Vzz's sign and axis say little.", "The remaining notes are on the crystal's structure and ground state.", "The crystal's relaxation moved far from the starting structure.", "The crystal comes out as a metal with its U, which suits insulators: a U favours moments, and an order of charges or orbitals that would open a gap can be missed."]}, "run_times": {"this_property": ["r²SCAN+U+rVV10 single point with electric field gradients, 2 runs (13 atoms): 39 s (252 k-points) and 69 s (576 k-points) on 16 vCPUs (Intel Xeon).", "r²SCAN+U+rVV10 single point (13 atoms, 252 k-points): 61 s on 16 vCPUs (Intel Xeon).", "Together these used 45 vCPU-minutes."]}}